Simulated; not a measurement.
{"property": "capture of carriers at a defect's level", "host": "cubic BN", "formula": "BN", "space_group": "F-43m", "defect": "Ni on a site of B", "symbol": "Ni_B", "level": "(+1/0)", "series": ["Capture at the levels of Ni_B in cubic BN", "Capture at the (+1/0) level of Ni_B in cubic BN, alone and with a neighbouring defect", "Capture at the (+1/0) level of defects on a site of B in cubic BN", "Capture at the (+1/0) level of Ni on a cation's site, in several hosts"], "method": "Every value is calculated by DFT, and not measured, in our plane-wave PAW DFT code. Each is under its method's name: the screened hybrid HSE06; DD-r²SCAN, which is r²SCAN with a share of 1/ε∞ = 0.224 of unscreened exact exchange; the middle-range hybrid HISS; or plain r²SCAN, whose gap is too narrow. The cell has 216 sites, on r²SCAN's lattice, with one mean-value k-point and smooth cutoffs centred on 480 eV (HSE06 and HISS) and 510 eV (DD-r²SCAN and r²SCAN). Each charge's start came from a search of many sites, shapes and spins in r²SCAN and HSE06. HSE06 relaxed those starts. To find two states that a downhill path joins, one charge's structure is then given the other charge and relaxed. Each method relaxed both states at those spins, and followed each along the line through the minima, with closed shells kept unpolarised. Lower electronic states were searched for at both minima's structures, and not at the other points. The points take a looser SCF tolerance than the default, which moved a test's energy by under 0.2 meV. Where the carrier leaves its orbital on the defect, the difference of the two curves is extended as a straight line. Levels have Kumagai and Oba's correction (Phys. Rev. B 89, 195205), and count from that method's own band edges. The ions beyond the cell are added, as a second vibration that a point charge displaces, to the relaxation energies, Huang–Rhys factors, light, barriers and cross-sections. Cross-sections follow Alkauskas, Yan and Van de Walle (Phys. Rev. B 90, 075202), on each method's anharmonic curves. All take HSE06's electron–phonon coupling with the bands within 26 meV of the edge, uncorrected for the cell's charge, and a point charge's Sommerfeld factor at HSE06's harmonic mean mass. That analysis is by our own code. There is no spin–orbit coupling, dispersion term, vibrational entropy or narrowing of the gap by vibrations.", "lab_check": {"result": "This kind missed most of the marks that were set before it was compared with measurements. Only its levels passed. The figures are HSE06's, mostly for Si, Ge and GaN, and no gate oxide or silicon nitride was checked.", "levels": "Passed in HSE06 and DD-r²SCAN, and missed in the other two. 55 of 57 were found, and missed by 0.13 eV on average (10% of the gap), and by up to 0.67. DD-r²SCAN's missed by 0.13, HISS's by 0.18 and r²SCAN's by 0.28. Differences within a host missed by 0.14 eV, which is 90% of their mean size, though those over 0.2 eV had the right sign in 93% of pairs. The only three in oxides (Ga₂O₃ and ZnO) were all about 0.4 eV too shallow (34 to 71% of their depth). HSE06's gaps of GaN and AlN are 8% too narrow, and the other hybrids' 5 to 16% too wide. Oxides' gaps may be further off.", "relaxation_energies": "Missed. 20 were too large by 0.17 eV on average (53% of the measured mean), as an offset and not a factor, and the other hybrids' were larger still. In GaN about 0.07 eV of that comes from how the measured ones are defined. Changes within a host were good to 28%, and those over 0.1 eV had the right sign in 96% of pairs. Ten phonon energies were 37% too low, largely as they leave out the ions beyond the cell.", "light": "Missed. All 16 energies were too low, by 0.45 eV on average (17%; DD-r²SCAN's missed by 12% and HISS's by 11%) and by up to 1.3 in ZnO, though changes over 0.2 eV within a host all had the right sign. Ten widths in GaN were within 11% on average, but their order was unreliable.", "cross_sections": "Missed badly. 30 of 44 got a value. The 16 that release under three times their relaxation energy were off by a median factor of 10, and by up to 10⁵. The other 14 were off by a median factor of about 6,000, and by up to 10¹⁰ or more, nearly all too low, as were all 7 at attractive centres.", "barriers": "Missed. The cross-sections' own had a value for only 11, which missed by 0.02 eV on average, or as much as their size. Of the 16 classical barriers on the curves, 8 were under 0.1 eV, and the rest were 0.12 to 2.3 eV. So a high barrier or a small cross-section here doesn't show that the real capture is slow."}, "known_error": "A random sample, of 69 levels of 25 defects, was repeated in HSE06 in a cell about twice as large, at one k-point. In gaps over 2 eV the levels moved by 0.3% of the gap on average, the relaxation energies by 1.5% of their mean and the barriers by 5% of theirs. In narrower gaps those were 1.3%, 7% and 27%, the last mostly in a few cases. Cross-sections typically moved under twofold, but at worst by over 10⁵ (in Ge). By the later, fuller set of those repeats, about one in nine distances between the minima, and one in seven Huang–Rhys factors, moved by 10% or more. Searching 26 crossings in all coordinates changed their barriers by about 20% of their mean, and lowered 5 by over 0.1 eV. In a small cell, VASP's HSE06 repeated 172 sums of the two relaxation energies to 0.3% of their mean in the wider gaps, and to 0.5% in the narrower. In one more it ended in another electronic state, and was 55% higher. A barrier that rests on an extended curve is rough. Searching 47 defects again, with three times the random moves, found a state that was over 0.1 eV lower at 5 of their 154 stable charges (3%), all in oxides.", "definitions": "Q is the mass-weighted distance along the straight line from the higher charge's minimum (x = 0) to the lower's (x = 1). A charge's relaxation energy is its energy at the other's structure above its own minimum. Its phonon energy is from the cell's curvature along Q about that minimum, and its Huang–Rhys factor counts the phonons in its relaxation. A barrier on the curves is the least classical energy at which the two states meet, with the carrier at its band's edge. Tunnelling or a crossing off the line can make a real activation energy far lower, and a repulsive centre's field adds to it. Marcus's is (released − λ)²/4λ, for the mean relaxation energy λ, where the two are within twofold. A capture is inverted if it releases more than the final charge's relaxation energy. Light's energies are vertical ones, between the level and that band's edge. They're given where they lie in the gap and both charges keep the carrier on the defect, and don't show that it glows. A width is at half height, for a Gaussian. It takes one vibration along the line for all those in the cell, and so is narrower than they would give wherever soft and stiff ones both take part. A cross-section is for direct capture by many phonons alone, into one final structure, and is the coefficient over √(3kT/m), with the density-of-states mass. It leaves out capture through excited or hydrogen-like states, other vibrations, Auger capture and light, so a real one can be far larger. The carrier is taken to be in its band, though many oxides trap holes by themselves. A host's atom between the sites, with an empty site beside it, has sometimes just swung aside by about 1 Å, with its bonds whole. A small v is a vacancy.", "notes_with_values_in_HSE06_unless_they_name_another_method": ["Some of these results are doubtful; see the notes after them."], "band_gap_eV": {"HSE06": 5.79, "DD-r²SCAN": 6.68, "HISS": 6.65, "r²SCAN": 5.0}, "level_above_valence_band_eV": {"HSE06": 0.17, "DD-r²SCAN": 0.37, "HISS": 0.25, "r²SCAN": 0.14}, "distance_between_the_minima_u½Å": {"HSE06": 0.51, "DD-r²SCAN": 0.47, "HISS": 0.54, "r²SCAN": 0.42}, "longest_move_of_an_atom_Å": {"HSE06": 0.05, "DD-r²SCAN": 0.04, "HISS": 0.05, "r²SCAN": 0.04}, "part_of_each_relaxation_energy_from_ions_beyond_the_cell_eV": 0.15, "states": [{"charge": 1, "net_spin_μB": 2, "structure_in_HSE06": "One Ni lies on a 4-fold site of B, with 4 N at 1.77 Å.", "relaxation_energy_eV": {"HSE06": 0.32, "DD-r²SCAN": 0.32, "HISS": 0.38, "r²SCAN": 0.28}, "phonon_energy_meV": {"HSE06": 77, "DD-r²SCAN": 83, "HISS": 81, "r²SCAN": 81}, "Huang_Rhys_factor": {"HSE06": 3.1, "DD-r²SCAN": 3.0, "HISS": 3.7, "r²SCAN": 2.6}}, {"charge": 0, "net_spin_μB": 3, "structure_in_HSE06": "One Ni lies on a 4-fold site of B, with 4 N at 1.78 Å.", "relaxation_energy_eV": {"HSE06": 0.37, "DD-r²SCAN": 0.37, "HISS": 0.41, "r²SCAN": 0.31}, "phonon_energy_meV": {"HSE06": 85, "DD-r²SCAN": 92, "HISS": 88, "r²SCAN": 90}, "Huang_Rhys_factor": {"HSE06": 3.5, "DD-r²SCAN": 3.3, "HISS": 3.9, "r²SCAN": 2.8}}], "electron_capture": {"reaction": "Ni_B(+1) + e⁻ → Ni_B(0)", "centre": "attractive", "energy_released_eV": {"HSE06": 5.62, "DD-r²SCAN": 6.31, "HISS": 6.41, "r²SCAN": 4.85}, "barrier_on_the_curves_eV": {"HSE06": "over 2.5", "DD-r²SCAN": "over 2.5", "HISS": "over 2.5", "r²SCAN": "over 2.5"}, "Marcus's_barrier_eV": {"HSE06": "over 2.5", "DD-r²SCAN": "over 2.5", "HISS": "over 2.5", "r²SCAN": "over 2.5"}, "emitted_light_eV": {"HSE06": 5.25, "DD-r²SCAN": 5.94, "HISS": 5.99, "r²SCAN": 4.54}, "its_width_at_0_K_eV": {"HSE06": 0.49, "DD-r²SCAN": 0.5, "HISS": 0.52, "r²SCAN": 0.47}, "absorbed_light_that_frees_the_carrier_eV": {"DD-r²SCAN": 6.63}, "doubts_on_the_cross_section": "In HSE06 the capture releases over three times its relaxation energy, where one vibration gives far too little, and other routes usually take over. An attractive centre often captures much faster through its hydrogen-like states.", "direct_multiphonon_cross_section_at_300_K_cm²": {"HSE06": "under 1e-24", "DD-r²SCAN": "under 1e-24", "HISS": "under 1e-24", "r²SCAN": "under 1e-24"}, "in_HSE06": {"coupling_eV_per_u½Å": 0.052, "coupling_taken_at": "Ni_B(+1)", "Sommerfeld_factor_at_300_K": 14.0}}, "hole_capture": {"reaction": "Ni_B(0) + h⁺ → Ni_B(+1)", "centre": "neutral", "energy_released_eV": {"HSE06": 0.17, "DD-r²SCAN": 0.37, "HISS": 0.25, "r²SCAN": 0.14}, "barrier_rests_on_an_extended_curve_in": "HSE06 and DD-r²SCAN", "barrier_on_the_curves_eV": {"HSE06": 0.02, "DD-r²SCAN": 0.0, "HISS": 0.01, "r²SCAN": 0.02}, "Marcus's_barrier_eV": {"HSE06": 0.02, "DD-r²SCAN": 0.0, "HISS": 0.01, "r²SCAN": 0.02}, "absorbed_light_that_frees_the_carrier_eV": {"HSE06": 0.54, "DD-r²SCAN": 0.74, "HISS": 0.66, "r²SCAN": 0.46}, "direct_multiphonon_cross_section_at_300_K_cm²": {"HSE06": 9.8e-15, "DD-r²SCAN": 1.3e-14, "HISS": 1.3e-14, "r²SCAN": 8e-15}, "its_range_among_the_hybrids_in_decades": 0.1, "in_HSE06": {"coupling_eV_per_u½Å": 0.17, "coupling_taken_at": "Ni_B(+1)", "Sommerfeld_factor_at_300_K": 1.0, "coefficient_at_300_K_cm³_per_s": 1.1e-07, "cross_section_cm²": {"150 K": 1.4e-14, "450 K": 7.6e-15}, "its_activation_energy_near_300_K_eV": -0.02}}, "agreement_between_methods": {"the_level_lies": {"in the gap's lower half": "HSE06, DD-r²SCAN, HISS and r²SCAN"}, "the_lower_barrier_on_the_curves_is": {"the hole's": "HSE06, DD-r²SCAN, HISS and r²SCAN"}, "the_electron's_capture_is": {"inverted": "HSE06, DD-r²SCAN, HISS and r²SCAN"}, "the_hole's_capture_is": {"not inverted": "HSE06, HISS and r²SCAN", "inverted": "DD-r²SCAN"}, "range_of_λ_among_the_hybrids_as_percent_of_its_mean": 14}, "atoms_in_HSE06": {"orbital_that_takes_the_carrier": "By Löwdin's projections at x = 0.5 and one k-point, which can make like atoms differ, it has 32% on N3 (mostly p), 20% on Ni1 (mostly d), 7% on N1 (mostly p) and 6% on N2 (mostly p), and 9% on the half of the atoms that is furthest from the defect.", "bonds_and_near_distances_that_change_most_Å_from_+1_to_0": ["N1–B1 1.567 → 1.528", "B2–N2 1.566 → 1.528", "B4–N3 1.565 → 1.528", "B5–N3 1.563 → 1.528", "N4–B3 1.553 → 1.527", "B6–N3 1.553 → 1.528"], "columns": "atom | place at x = 0, in Å from the defect's middle | move to x = 1, in Å | moments at x = 0 and 1, in μB | Bader charges likewise", "nearest_atoms": ["Ni1 | 0.00 0.00 0.00 | -0.02 0.02 -0.02 | 1.32 1.82 | 1.18 1.21", "N1 | 0.99 1.07 1.00 | 0.02 -0.02 0.02 | 0.17 0.19 | -1.91 -2.03", "N2 | 0.99 -1.00 -1.07 | 0.02 -0.01 0.02 | 0.18 0.19 | -1.91 -2.02", "N3 | -1.01 1.03 -1.02 | -0.04 0.02 -0.02 | -0.07 0.19 | -1.76 -2.03", "N4 | -1.06 -1.00 1.00 | 0.01 -0.01 0.01 | 0.22 0.19 | -1.94 -2.03", "B1 | 1.81 0.02 1.82 | 0.00 0.01 0.00 | 0.01 0.01 | 2.23 2.24", "B2 | 1.82 -1.82 -0.02 | 0.00 0.00 -0.01 | 0.01 0.01 | 2.23 2.24", "B3 | -0.03 -1.82 1.82 | -0.01 0.01 0.00 | 0.01 0.01 | 2.24 2.24", "B4 | -1.85 0.00 -1.85 | -0.01 0.04 0.00 | 0.00 0.01 | 2.23 2.24", "B5 | -1.85 1.85 0.00 | -0.01 0.00 -0.04 | 0.00 0.01 | 2.23 2.24", "B6 | 0.00 1.86 -1.86 | -0.03 0.00 0.00 | 0.00 0.01 | 2.24 2.24"]}, "curves_in_HSE06": {"columns": "x | Q in u½Å | the cell's energy in eV above its own minimum, of Ni_B(+1) | of Ni_B(0). Brackets mark a point that the curve leaves out, as one charge's electrons are changing their state there or before it, and a dash one that wasn't obtained.", "points": ["-3.78 | -1.91 | 2.595 | 4.605", "-2.76 | -1.40 | 1.397 | 2.911", "-1.81 | -0.91 | 0.600 | 1.650", "-0.88 | -0.45 | 0.143 | 0.755", "0.00 | 0.00 | 0.000 | 0.217", "0.25 | 0.13 | 0.011 | 0.123", "0.50 | 0.25 | 0.045 | 0.055", "0.75 | 0.38 | 0.099 | 0.014", "1.00 | 0.51 | (0.170) | 0.000", "1.80 | 0.91 | (0.418) | 0.143", "2.63 | 1.33 | (0.949) | 0.607", "3.46 | 1.75 | – | 1.407", "4.31 | 2.18 | – | 2.609"]}, "host_crystal": {"primitive_cell_Å": ["1.8049 -1.8049 0.0000", "-1.8049 0.0000 -1.8049", "1.8049 1.8049 0.0000"], "supercell_matrix": [[-3, 0, 3], [-3, 0, -3], [-3, -6, -3]], "nearest_image_Å": 10.8, "means_over_directions_in_r²SCAN": {"optical_permittivity": 4.46, "static_permittivity": 6.93, "mean_longitudinal_optical_phonon_meV": 161}, "masses_of_one_band_and_valley_in_HSE06": {"electron": {"density_of_states": 0.41, "harmonic_mean": 0.37}, "hole": {"density_of_states": 1.0, "harmonic_mean": 0.49}}}, "notes_on_the_results": {"notes_with_values_in_HSE06_unless_they_name_another_method": ["In HSE06 the carrier changes its orbital on the defect between the minima. The curves keep to one orbital, so barriers beyond that change are less sure."]}, "run_times": ["HSE06 relaxation and search for lower electronic states in our DFT code, 3 runs (216 atoms): 19 to 46 s each on one H100.", "HSE06 in our DFT code: both charges' relaxations, the points of both curves, and the searches for lower electronic states (216 atoms): 225 s on one H100.", "HSE06 relaxation of the perfect supercell, and band edges in the primitive cell, in our DFT code (216 atoms): 10 s on one H100.", "HSE06 electron–phonon couplings with the band edges in our DFT code (216 atoms): 112 s on one H100.", "DD-r²SCAN in our DFT code: both charges' relaxations, the points of both curves, and the searches for lower electronic states (216 atoms): 306 s on one H100.", "DD-r²SCAN relaxation of the perfect supercell, and band edges in the primitive cell, in our DFT code (216 atoms): 12 s on one H100.", "HISS in our DFT code: both charges' relaxations, the points of both curves, and the searches for lower electronic states (216 atoms): 233 s on one H100.", "HISS relaxation of the perfect supercell, and band edges in the primitive cell, in our DFT code (216 atoms): 22 s on one H100.", "r²SCAN in our DFT code: both charges' relaxations, the points of both curves, and the searches for lower electronic states (216 atoms): 651 s on 32 vCPUs (AMD EPYC 9755).", "r²SCAN relaxation of the perfect supercell, and band edges in the primitive cell, in our DFT code (216 atoms): 12 s on 32 vCPUs (AMD EPYC 9755)."]}